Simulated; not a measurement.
{"formula": "Mn3O4", "space_group": "I4_1/amd", "property": "the optical frequencies, with the atoms that move in each", "method": {"name": "lattice dynamics at Γ, starting from the crystal as relaxed in PBE+U (U = 3.9 eV on Mn)", "program": "our DFT code", "run_in": "PBE+U", "as_run": ["Our DFT code calculated the vibrations at Γ by perturbation theory in PBE+U, for the relaxed crystal, in its magnetic order and averaged over that order's domains."], "in_general": "The harmonic frequencies at the zone centre of the primitive cell are calculated in the ground state's own method and magnetic order, for a metal or an insulator. They leave out the longitudinal shift, anharmonicity and the rest of the zone, so they can't show that a crystal is stable. Against 15 or more crystals' measurements, r²SCAN's and HSE06's highest frequency was typically 2 or 3% off, more if soft. Our DFT code gives the force constants, or VASP the forces on displaced atoms, from which our own scripts take them. The scripts impose the crystal's symmetry and the acoustic sum rule, and find the modes."}, "values": {"lowest_optical_vibration_at_Γ_in_cm⁻¹": 120, "highest_vibration_at_Γ_without_the_longitudinal_shift_in_cm⁻¹": 608}, "structure": {"origin_choice": 2, "cell": {"a": 5.85, "c": 9.697}, "sites": [["Mn", "4a", 0, 0.75, 0.125], ["Mn", "8d", 0, 0, 0.5], ["O", "16h", 0, 0.0282, 0.2576]], "relaxed_in": "PBE+U (U = 3.9 eV on Mn)", "starting_structure": "a measured one from the Crystallography Open Database"}, "notes_on_the_results": {"notes": ["Our DFT code calculated the vibrations at Γ by perturbation theory in PBE+U, for the relaxed crystal, in its magnetic order and averaged over that order's domains.", "Optical vibrations at Γ in cm⁻¹, each with the element that has the largest share of its kinetic energy: 120 (×2, 81% Mn), 155 (×2, 94% Mn), 163 (×2, 85% Mn), 169 (78% Mn), 176 (96% Mn), 177 (94% Mn), 213 (79% Mn), 223 (×2, 50% O), 265 (89% Mn), 267 (×2, 91% O), 268 (71% O), 292 (100% O), 340 (80% O), 346 (×2, 60% O), 352 (100% O), 361 (51% O), 369 (100% O), 371 (83% Mn), 437 (55% O), 446 (×2, 94% O), 448 (79% O), 468 (×2, 67% O), 491 (89% O), 525 (×2, 100% O), 557 (80% O), 571 (×2, 70% O), 573 (98% O), 599 (88% O), 608 (100% O). In a polar crystal these are the transverse frequencies.", "Each element's frequency in cm⁻¹, if one of its atoms moved in every primitive cell, all in step, with the other atoms held, as a root mean square over sites and directions: Mn 269 and O 426. The root mean square of all the frequencies at Γ, with the three acoustic ones as zero, is 367 cm⁻¹."]}, "run_times": {"this_calculation": ["Our DFT code, PBE+U DFPT Γ-point phonons with their ground state (14 atoms, 128 k-points, spin-polarised): 16 min on 16 vCPUs (AMD EPYC)."]}}